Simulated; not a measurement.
{"formula": "EuPdTeO6", "space_group": "P312", "property": "relaxed structure and formation energy", "method": {"name": "r²SCAN", "program": "our DFT code", "known_error": "On oxides and halides in our tests, it missed measured formation enthalpies by 0.07 eV per atom and volumes by 1% on average. Its competing phases and elements may have used any of our builds. Put on one zero, their energies agreed within 0.13 meV per atom in nine of ten, but about one magnetic run in fifty ended in another state."}, "notes": ["A learned potential took the relaxation's first steps, and DFT finished it. No distortion of lower symmetry was looked for, except any that an order of spins or orbitals brings, so the crystal may be unstable against one.", "The values with spin–orbit coupling rest on a further run, with no atom moved and the spins started along c. All the others leave it out.", "The hull is built from a list of measured and predicted phases of these elements, in the same method. Most of those were relaxed by a learned potential and then loosely by DFT, which in a few left the potential's cell as it was.", "In our tests the cohesive energies of 22 transition metals missed by 0.4 eV per atom on average, and a compound carries its elements' errors in proportion.", "Our list of phases has no other structure of this formula, so none was compared.", "r²SCAN can make the volume of a compound of divalent Eu 5% too small. It also binds trivalent Eu too weakly, by about 0.6 eV for each Eu atom beyond its usual error, in our test against measurement.", "r²SCAN can give a metal moments that are too large, or that the real one lacks, and can choose the wrong order."], "caution": "Some of these results are doubtful; see the notes after them.", "values": {"formation_energy_eV_per_atom": -1.566, "energy_above_hull_meV_per_atom": 0, "cohesive_energy_eV_per_atom": 4.41, "band_gap_eV": 0.0, "states_at_fermi_level_per_eV_per_atom": 0.44, "unenhanced_sommerfeld_coefficient_mJ_per_K2_per_mol_of_atoms": 1.04, "density_g_per_cm3": 6.58, "volume_Å3_per_atom": 13.51, "magnetic_order": "ferromagnetic", "kind_of_order_is_decided_in_this_method": true, "net_moment_μB_per_formula_unit": 7.0, "formation_energy_with_spin_orbit_eV_per_atom": -1.564, "band_gap_with_spin_orbit_eV": 0.0, "states_at_fermi_level_with_spin_orbit_per_eV_per_atom": 0.45, "dimensions_of_bonding": 3, "is_polar": false, "nearest_neighbours_Å": {"Te–O": 1.94, "Pd–O": 2.05, "Eu–O": 2.41}, "neighbours": {"Eu": "6 O at 2.41 Å [EuO₆ octahedron, angles 87 to 96°]", "Pd": "6 O at 2.05 Å [PdO₆ octahedron, angles 79 to 94°]", "Te": "6 O at 1.94 Å [TeO₆ octahedron, angles 84 to 93°]", "O": "1 Te at 1.94 Å, 1 Pd at 2.05 Å (Te–O–Pd 99°) and 1 Eu at 2.41 Å"}, "shortest_distances_of_other_pairs_Å": {"Eu–Pd": 3.96}, "lowest_mixture_of_other_formulas": [{"formula": "Eu2TeO6", "space_group": "P2_12_12_1", "share_of_atoms": 0.5, "formation_energy_eV_per_atom": -2.384, "structure_is_by_analogy": true}, {"formula": "Pd2O3", "space_group": "Cmmm", "share_of_atoms": 0.278, "formation_energy_eV_per_atom": -0.51, "structure_is_from": "OQMD"}, {"formula": "TeO3", "space_group": "R-3c", "share_of_atoms": 0.222, "formation_energy_eV_per_atom": -0.932, "structure_is_from": "the Materials Project"}], "energy_above_that_mixture_meV_per_atom": -25}, "structure": {"cell": {"a": 5.238, "c": 5.116}, "sites": [["Eu", "1a", 0, 0, 0], ["Pd", "1d", "1/3", "2/3", 0.5], ["Te", "1f", "2/3", "1/3", 0.5], ["O", "6l", 0.3734, 0.0169, 0.713]], "relaxed_in": "r²SCAN", "before_relaxation": {"source": "a guess, made by putting other elements into another crystal's structure, and relaxing or resizing it with learned potentials", "space_group": "P312", "cell": {"a": 5.225, "c": 5.168}, "sites": [["Eu", "1a", 0, 0, 0], ["Pd", "1d", "1/3", "2/3", 0.5], ["Te", "1f", "2/3", "1/3", 0.5], ["O", "6l", 0.3725, 0.0162, 0.7108]]}}, "repeats": [{"of": "relaxation and ground state", "report": ["VASP relaxed EuPdTeO₆ again in r²SCAN, from our DFT code's structure but with its own starting spins, with VASP's own PAW files and energies of the elements. Our DFT code's values are in brackets.", "It has space group P312, with a = 5.237 Å (5.238 Å), c = 5.117 Å (5.116 Å), and no atom shifted by more than 0.005 Å within the cell.", "Formation energy: −1.592 eV per atom (−1.566).", "Volume: 13.50 Å³ per atom (13.51).", "Gap: 0.00 eV (0.00).", "Net moment: 0.00 μB per formula unit (7.00).", "Largest site moment: 6.29 μB (6.29).", "Magnetism: undecided, since the states that were compared may fill their orbitals differently. The results here are for the one that ends lowest, which is antiferromagnetic, with no net moment. Spins are parallel out to 5.12 Å, and opposed in 2/3 of the Eu–Eu pairs at 5.24 Å and in 2/3 at 7.32 Å. The spins form alternating (100) layers, 4.5 Å apart. The moments within atomic spheres, whose radii are about 0.4 of each atom's shortest bond and so grow with it, are Eu ±6.29; Pd ±0.33; O ±0.05 and 0.00 μB.", "This is the lowest state found from 16 collinear starts (one more did not converge). On one structure close to the final one, rougher runs with fewer k-points give the states these energies in meV per Eu, by the share of pairs that are opposed: parallel, 0; none of Pd–Pd at 5.13 Å, none at 5.21 Å, all at 5.24 Å and 2/3 of Eu–Pd at 3.96 Å, +15.0; this order (none of Pd–Pd at 5.13 Å, none at 5.21 Å, all at 5.24 Å and 1/3 of Eu–Pd at 3.96 Å), +17.2; all of Pd–Pd at 5.13 Å, all at 5.21 Å, half at 5.24 Å and half of Eu–Pd at 3.96 Å, +31. With each relaxed and with the full k-points, this state lies 26 meV per Eu below parallel spins. The list leaves out further states, from +37 up.", "The written symmetry leaves electrons in a partly filled degenerate level, so strains that split it were tried too, and led to this state. Parallel spins weren't found with it split alike, so the difference between the two isn't a coupling of spins alone, and isn't counted as one.", "That distortion strains the crystal by up to 1.0% and shifts atoms by up to 0.05 Å, which is averaged out in the structure above. Before that averaging, Eu has 6 O (2 at 2.39, 2 at 2.42 and 2 at 2.43 Å)."], "run_times": {"this_calculation": ["The learned potential PET-OMat, finite-difference Hessian to precondition DFT's relaxation, 4 runs: from 12 s to 15 s (both of those: 9 atoms) on 4 vCPUs, summing to 53 s."]}}], "notes_on_the_results": {"notes": ["The states at the Fermi level are averaged over about 0.1 eV. Its bands overlap so little that this average may be what gives it most of them, so they and the Sommerfeld coefficient are only rough.", "Through its 6 O, Eu shares corners with 6 Pd and 6 Te. Through its 6 O, Pd shares edges with 3 Te, and corners with 6 Eu. Through its 6 O, Te shares edges with 3 Pd, and corners with 6 Eu.", "The formation energy is relative to distorted bcc Eu (antiferromagnetic in r²SCAN), fcc Pd (ferromagnetic in r²SCAN, unlike the real metal; the moments lower that metal by about 10 meV per Pd atom), trigonal Te and O₂ molecules.", "The relaxed crystal is itself among the listed phases, one built by analogy with a form of SrPdTeO₆.", "Its Eu has a moment of about 6 μB, which marks it as trivalent, or nearly so. The real trivalent ion has no moment in its ground state, since its orbital moment, which is left out here, cancels its spin. r²SCAN also puts its one empty majority-spin 4f level at or just above the Fermi level, which closes any real gap or makes it far too narrow.", "A distortion to a lower symmetry strains the crystal by up to 0.8% and shifts atoms by up to 0.05 Å, which is averaged out in the structure that is given. Before that averaging, Eu has 6 O (2 at 2.39 and 4 at 2.42 Å).", "It has no gap, as the valence and conduction bands overlap, by at least 0.06 eV. r²SCAN puts europium's filled 4f states too high, which often closes a gap, and then makes its magnetic order unreliable. In that functional the crystal's electrons nearly fill whole bands, so the real one may well be a semiconductor."]}, "run_times": {"relaxation_and_ground_state": ["The learned potential PET-OMat, first guess at the structure, which DFT may not use (9 atoms): 8 s on 4 vCPUs (Intel Xeon).", "Our DFT code, r²SCAN single point, 10 runs (9 atoms, spin-polarised): from 7 s (81 k-points) to 23 s (144 k-points, light settings) on 4 vCPUs, summing to 2.9 min.", "Our DFT code, r²SCAN single point, 12 runs (spin-polarised): from 11 s (18 atoms, 72 k-points, light settings) to 2.1 min (18 atoms, 500 k-points) on 16 vCPUs, summing to 8.0 min.", "Our DFT code, r²SCAN relaxation, 5 runs (spin-polarised): from 22 s (9 atoms, 7×7×7 k-mesh, 6 steps) to 83 s (18 atoms, 175 k-points, 10 steps) on 16 vCPUs (AMD EPYC), summing to 3.9 min.", "Our DFT code, r²SCAN single point, 2 runs (spin-polarised, light settings): 30 s (9 atoms, 150 k-points) and 49 s (18 atoms, 75 k-points) on 4 vCPUs (AMD EPYC).", "Our DFT code, r²SCAN single point with band energies, 3 runs (9 atoms, 720 k-points, spin-polarised): from 31 s (bands at 15 k-points) to 55 s (bands at 57 k-points) on 16 vCPUs, summing to 2.1 min.", "Our DFT code, r²SCAN single point with density of states (9 atoms, 180 k-points, 1,440-point k-mesh for the density of states, spin-polarised): 25 s on 16 vCPUs (AMD EPYC).", "Our DFT code, r²SCAN+SOC single point with density of states (9 atoms, 180 k-points, 1,440-point k-mesh for the density of states): 73 s on 16 vCPUs (AMD EPYC).", "Together these used 4.4 vCPU-hours."]}}